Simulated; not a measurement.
{"formula": "AgIn3P2Se2", "space_group": "P-4m2", "property": "point defect", "of": {"defect": "P vacancy"}, "method": {"name": "HSE06 supercell at one k-point, with the atoms held where r²SCAN+rVV10 left them after a search in PBEsol, and corrected for its size", "program": "VASP 6.6.1, with our DFT code for the band gap and the permittivities, and pydefect 0.10.1 for the correction", "known_error": "Seven anion vacancies' levels were 0.5 eV from measured ones on average."}, "notes": ["Only the nearest neighbours are listed, so longer bonds may be left out.", "The remaining notes are on the crystal's structure and ground state.", "r²SCAN+rVV10 puts Cu's and Ag's filled d levels too high, so such a compound's gap is typically 0.6 to 1.1 eV too narrow, and can close."], "caution": "Some of these results are doubtful; see the notes after them.", "values": {"host_band_gap_eV": 0.94, "stable_charges": [1, -1], "further_charges_may_be_stable": true, "transition_levels": [{"charges": "+1/-1", "above_valence_band_eV": 0.71, "below_conduction_band_eV": 0.23}]}, "structure": {"cell": {"a": 4.175, "c": 12.172}, "sites": [["Ag", "1a", 0, 0, 0], ["In", "1d", 0, 0, 0.5], ["In", "2f", 0.5, 0.5, 0.2597], ["P", "2g", 0, 0.5, 0.3795], ["Se", "2g", 0, 0.5, 0.8686]], "relaxed_in": "r²SCAN+rVV10", "starting_structure": "a calculated one, made by putting other elements into a structure from the Materials Project or the Crystallography Open Database and relaxing it with the learned potential PET-OMat"}, "ground_state": {"method": "r²SCAN+rVV10", "program": "our DFT code", "energy_above_hull_meV_per_atom": 12, "magnetic_order": "none"}, "notes_on_the_results": {"notes": ["Charges from +3 to −3 were calculated, in a supercell of 64 atoms whose images lie 11.8 Å apart. There, at one mean-value k-point, away from Γ, VASP relaxed 18 defect structures with PBEsol, and then, with r²SCAN+rVV10, the best at each charge that the defect held. A relaxation stops, often at its first step in the second functional, once it is predicted to gain under 4 meV more in the first or 8 meV in the second, and that gain is counted. One that runs out of steps may have up to 50 meV left. The size correction (after Kumagai and Oba) uses a static permittivity of 10.3 to 11.2 by axis, from our DFT code's perturbation theory with r²SCAN. That functional gives this crystal a direct gap of only 0.47 eV, so the permittivity is a rough one, from a coarse k-mesh that avoids the points of high symmetry.", "VASP then ran HSE06 on three of the defect's structures and on the perfect cell, with the atoms held. Those are the states that were stable in r²SCAN or might become so, and the hybrid hasn't tested any other charge. The valence-band top is the perfect cell's highest level, moved by r²SCAN's step from its k-point to the true top, and the gap of 0.9 eV is HSE06's by our DFT code.", "As the Fermi level rises through the gap, the defect's charge goes from +1 to −1. (+1/−1) lies 0.71 eV above the valence-band top and 0.23 eV below the conduction-band bottom. It takes more than one electron at once (negative U), and there the charge 0 lies 0.22 eV higher by a hydrogen-like estimate.", "Counting from the valence-band top, the study from r²SCAN+rVV10's energies, in the same gap, has (+1/−1) at 0.65 eV.", "At a charge of +1, one In atom nearby moves 1.1 Å away from the site, and then has 1 P at 2.51 Å and 2 Se at 2.56 Å, while one other In atom moves 0.7 Å towards the site. At a charge of −1, its 4 nearest In (at first 2.55 Å away) move about 0.35 Å inwards.", "The study in r²SCAN has these doubts, which the hybrid hasn't tested. With the Fermi level at the valence-band top, Se on P's site and a distant vacancy of Se together cost 0.8 eV less, so there this vacancy may turn into such a pair."]}, "run_times": {"this_property": ["Our DFT code, r²SCAN single point, 2 runs (8 atoms): 8 s (50 k-points) and 14 s (243 k-points) on 4 vCPUs (AMD EPYC).", "Our DFT code, r²SCAN single point with band energies, 2 runs (8 atoms, 128 k-points): 12 s (bands at 3 k-points) and 20 s (bands at 78 k-points) on 4 vCPUs (AMD EPYC).", "Our DFT code, HSE06 single point, 2 runs (8 atoms, 147 k-points): 49 to 68 s each on 16 vCPUs (AMD EPYC).", "Our DFT code, r²SCAN single point with band energies (8 atoms, 147 k-points, bands at 4 k-points): 12 s on 4 vCPUs (AMD EPYC).", "Our DFT code, r²SCAN DFPT permittivity and Born charges with their ground state (8 atoms, 36 k-points): 3.8 min on 4 vCPUs (AMD EPYC).", "Our DFT code, r²SCAN DFPT Γ-point phonons with their ground state (8 atoms, 36 k-points): 12 min on 4 vCPUs (AMD EPYC).", "pydefect, finite-size charge corrections, 21 runs: 2 to 3 s each on 4 vCPUs (AMD EPYC), summing to 46 s.", "Its runs, timed or not, include those on the perfect crystal, and the semilocal search for the defect's structures."]}}